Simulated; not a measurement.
{"formula": "BaHgS2", "space_group": "Pmc2_1", "property": "electronic permittivity and Born charges", "method": {"name": "HSE06 perturbation theory, with the ions held, on the structure from r²SCAN+rVV10", "program": "dft", "known_error": "In our tests of HSE06 on 19 crystals without moments, the electronic permittivity was typically 2% from the measured one, and at worst 35% too low."}, "notes": ["Those differ slightly, which adds to the error of any difference between the runs, and can by itself fail a check.", "The indices and the reflectance, at normal incidence, hold well below the gap and above the vibrations, and the polarisability is by Clausius and Mossotti's relation. A single permittivity is a mean over directions, and the single index and the reflectance follow from the mean electronic permittivity. The principal indices are listed lowest first, and the birefringence is their spread.", "Tensors have x along a and y in the plane of a and b, and a Born tensor is that of the atom at its site's listed position, with a row for each direction of the field. An element's sites are numbered in the structure's order.", "The structure's stability wasn't tested in HSE06.", "The values leave out spin–orbit coupling.", "The remaining notes are on the crystal's structure and ground state.", "The gap in r²SCAN+rVV10 is typically 20 to 30% too narrow, by our tests."], "caution": "Some of these results are doubtful; see the notes after them.", "values": {"electronic_permittivity": 5.76, "refractive_index": 2.4, "principal_refractive_indices": [2.373, 2.405, 2.42], "birefringence": 0.048, "reflectance_below_the_gap": 0.169, "electronic_polarisability_Å3_per_formula_unit": 16.3, "electronic_permittivity_tensor": [[5.63, 0, 0], [0, 5.78, 0], [0, 0, 5.86]], "born_charges_e": [{"site": "Ba1", "mean": 2.58, "tensor": [[2.78, 0, 0], [0, 2.45, 0.42], [0, -0.54, 2.51]]}, {"site": "Ba2", "mean": 2.69, "tensor": [[2.66, 0, 0], [0, 2.67, -0.55], [0, 0.44, 2.74]]}, {"site": "Hg1", "mean": 2.5, "tensor": [[3.22, 0, 0], [0, 2.2, 0.45], [0, 0.5, 2.1]]}, {"site": "Hg2", "mean": 1.65, "tensor": [[0.9, 0, 0], [0, 1.98, -0.28], [0, -0.32, 2.06]]}, {"site": "S1", "mean": -2.79, "tensor": [[-3.78, 0, 0], [0, -2.44, -0.3], [0, -0.3, -2.16]]}, {"site": "S2", "mean": -2.46, "tensor": [[-2.21, 0, 0], [0, -2.42, -0.11], [0, -0.41, -2.75]]}, {"site": "S3", "mean": -2.06, "tensor": [[-1.78, 0, 0], [0, -2.11, -0.02], [0, 0.03, -2.28]]}, {"site": "S4", "mean": -2.12, "tensor": [[-1.79, 0, 0], [0, -2.34, 0.18], [0, -0.04, -2.22]]}]}, "structure": {"cell": {"a": 4.218, "b": 14.363, "c": 7.337}, "sites": [["Ba", "2a", 0, 0.1015, 0], ["Ba", "2a", 0, 0.3911, 0.3221], ["Hg", "2b", 0.5, 0.142, 0.5035], ["Hg", "2b", 0.5, 0.3523, 0.8395], ["S", "2a", 0, 0.2234, 0.6155], ["S", "2b", 0.5, 0.0159, 0.2745], ["S", "2b", 0.5, 0.262, 0.1067], ["S", "2b", 0.5, 0.4688, 0.6142]], "relaxed_in": "r²SCAN+rVV10", "starting_structure": "a measured one from the Crystallography Open Database"}, "ground_state": {"method": "r²SCAN+rVV10", "program": "dft", "energy_above_hull_meV_per_atom": 0, "magnetic_order": "none"}, "notes_on_the_results": {"notes": ["The field's k-mesh was a little too coarse. So HSE06's response is corrected by two thirds of the change that r²SCAN shows from that mesh to a converged one, since HSE06's electronic permittivity changed by about that share in our tests. Uncorrected, the mean electronic permittivity is 5.69.", "Where the gap without exact exchange is narrow or closed, as it is here, HSE06's electronic permittivity can be far off."]}, "run_times": {"this_property": ["HSE06 single point (16 atoms, 24 k-points): 44 s on 16 vCPUs (AMD EPYC).", "HSE06 DFPT permittivity and Born charges with their ground state (16 atoms, 24 k-points): 20 min on 32 vCPUs (AMD EPYC).", "r²SCAN DFPT permittivity and Born charges with their ground state (16 atoms, 24 k-points): 94 s on 16 vCPUs (AMD EPYC).", "r²SCAN DFPT permittivity and Born charges with their ground state (16 atoms, 60 k-points, further k-points of its own for the field's response): 55 s on 16 vCPUs (AMD EPYC).", "Together these used 12 vCPU-hours."]}}